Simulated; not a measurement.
{"material": "amorphous SiO₂/largely crystalline HfO₂ with an oxide layer of 50% La and 50% Nb", "family": "dipole layers between amorphous silica and largely crystalline hafnia", "design": {"dopant": "La", "codopant": "Nb", "share": 50}, "added_cations_1e14_per_cm2": {"La": 3.63, "Nb": 3.63}, "method": "Learned potentials made this structure. NEP89 quenched the two films, and PET-MAD relaxed them, and then, with every mass set to 25 u, melted the middle of the stack at 5000 K, held it at 3200 K for 4.5 ps, cooled it to 1400 K in 9 ps and then to 100 K, and relaxed it. r²SCAN at 500 eV (PAW, Γ point, dipole correction) then relaxed it for up to 12 steps, towards 0.12 eV/Å. Atoms tagged 0 stayed where the potentials put them, and those tagged 2 moved as one body. The undoped stacks' and crystalline oxides' values were calculated beforehand in the DFT code, with the same PAW files. A threshold shift is the vacuum step of a blank, which is the same stack with a layer of HfO₂, less this stack's.", "check_against_measurements": "This method missed its check: for six elements, differences between mean shifts were 0.32 V off, where 0.25 was allowed and predicting no change gives 0.44. That supports a large change's direction, and not its size. The other quantities are unchecked. No measured shift was compared for Nb.", "limits": "There is no silicon channel, gate metal or fixed charge, and the layer was put at the interface by hand. The potentials have no explicit long-range electrostatics. PET-MAD's energies favour large dipoles more than r²SCAN's do, so it probably exaggerates differences between layers. The slab's free faces can set its gap. The melt's height is fixed by an assumed volume for each oxide, which the added thickness mostly repeats.", "note": "This is one small glass. Its step scatters from glass to glass by 0.6 to 1.2 V, depending on the layer, so only the mean of many is a prediction. A state's shares are as the DFT code divides it among the atoms, and another division would give other shares.", "zero_of_the_shifts": "The blank only adds HfO₂ to HfO₂, which should shift nothing, yet its vacuum step lies 0.26 ± 0.05 V from that of the stack with no layer, for an unknown cause. So the zero of these shifts is unsure by about that much, and those from the blank were mostly more negative than the measured ones.", "threshold_shift_of_all_cells_V": {"mean": -0.347, "standard_error": 0.067, "cells": 127, "mean_from_the_stack_with_no_layer": -0.077}, "r2SCAN": {"vacuum_step_hafnia_less_silica_eV": -0.779, "slab_gap_eV": 3.087, "highest_filled_state_shares": {"O": 0.94, "Si": 0.02, "Hf": 0.03, "Nb": 0.0, "La": 0.01}, "lowest_empty_state_shares": {"O": 0.31, "Si": 0.0, "Hf": 0.05, "Nb": 0.63, "La": 0.01}, "threshold_shift_V": -1.043, "largest_force_left_eV_per_angstrom": 0.119, "dopants": {"La": {"effective_coordination_number": 5.43, "oxygen_bond_angstrom": 2.412, "share_of_its_oxygens_on_Si": 0.38, "share_of_its_oxygens_on_Hf": 0.62}, "Nb": {"effective_coordination_number": 5.13, "oxygen_bond_angstrom": 1.959, "share_of_its_oxygens_on_Si": 0.0, "share_of_its_oxygens_on_Hf": 0.84}}, "Si_O_Si_bridges": 45, "oxygens_on_one_Si": 6, "O_O_bonds": 0}, "structure_from_the_learned_potentials": {"cell_angstrom": [10.5, 10.5, 30.0], "elements": "O O Si O O O O O O Si Si Si Si O O Si O Si O O O Si Si O O Si O O Si O O O O Si O Si Si O O Si O O O O O O O O Si O O O Si O O O O Si Si Si Si O Si Si O O O O O Si O O Hf O O Hf O Hf Hf O O O Hf Hf O O Hf O Hf O Hf O O O Hf O Hf O O O O O Hf O O O O O O O O O O O O O O O O Hf O O Hf Hf O O O Hf O O Hf Hf O O O Hf O O Hf Hf O Hf Hf Hf O Nb O La La O O Nb Nb O La Nb O O O O O O O O O O La O", "tags": "110010010100100011101110111010101001111001101001011001010110000100111010212121212121211122222212111112212222111211112111111211222211222212212122111111111111111111111111", "positions_angstrom": [[3.007, 2.629, 12.298], [4.329, 8.522, 10.076], [0.344, 5.976, 6.412], [9.718, 9.804, 5.601], [4.999, 1.974, 10.489], [4.152, 6.838, 8.099], [7.251, 0.693, 5.485], [9.74, 4.702, 10.783], [0.529, 8.757, 7.719], [6.814, 10.018, 11.617], [0.458, 9.596, 9.091], [3.5, 6.407, 6.672], [3.494, 5.181, 11.658], [6.832, 5.11, 6.962], [0.654, 3.058, 8.144], [5.507, 4.121, 6.831], [6.89, 10.234, 9.992], [9.756, 9.043, 11.774], [7.894, 5.666, 9.367], [6.113, 8.684, 8.105], [2.693, 2.077, 9.574], [5.519, 3.396, 9.919], [8.102, 4.768, 10.733], [4.323, 5.068, 6.215], [0.622, 9.999, 12.234], [2.077, 9.635, 11.546], [4.3, 6.562, 11.868], [5.189, 3.599, 8.339], [1.117, 2.054, 9.279], [5.562, 2.706, 5.959], [7.749, 5.136, 12.281], [8.28, 10.356, 7.688], [6.194, 0.707, 12.439], [6.818, 10.139, 8.372], [4.544, 0.043, 5.569], [3.482, 1.79, 10.975], [2.285, 3.524, 13.477], [5.875, 8.696, 12.075], [9.77, 9.123, 10.113], [5.759, 1.071, 6.122], [3.595, 9.379, 7.719], [3.205, 4.874, 13.275], [7.087, 3.524, 10.349], [9.48, 6.137, 7.342], [3.52, 9.518, 16.027], [8.721, 3.647, 7.692], [3.735, 7.748, 5.71], [1.75, 9.193, 10.023], [0.486, 8.895, 6.085], [0.526, 2.556, 10.699], [9.94, 7.715, 12.633], [1.92, 6.02, 6.89], [4.563, 8.34, 8.523], [7.07, 2.736, 16.629], [1.916, 9.595, 5.64], [4.549, 4.414, 10.734], [0.292, 7.362, 5.516], [4.438, 8.135, 11.619], [7.69, 4.295, 13.726], [8.717, 0.44, 6.217], [3.476, 9.358, 6.091], [0.119, 4.393, 5.933], [10.071, 3.192, 6.928], [0.618, 4.08, 11.297], [9.642, 1.796, 6.215], [0.574, 0.648, 8.715], [3.019, 8.577, 12.369], [3.136, 0.326, 11.474], [8.486, 2.833, 13.639], [8.234, 5.179, 7.829], [8.356, 9.779, 12.137], [5.866, 0.78, 7.718], [6.623, 5.86, 22.988], [8.331, 6.322, 19.002], [4.874, 6.973, 22.697], [1.495, 9.606, 17.005], [6.621, 4.487, 24.46], [4.993, 3.956, 20.442], [1.375, 3.196, 24.088], [0.047, 8.022, 20.343], [3.125, 4.487, 24.459], [6.635, 0.377, 20.724], [8.374, 8.446, 24.084], [1.379, 4.158, 16.633], [1.376, 9.701, 22.502], [6.718, 5.175, 17.073], [8.23, 4.718, 20.338], [1.316, 0.17, 19.144], [3.122, 5.86, 22.986], [3.123, 9.737, 24.46], [10.124, 0.613, 22.984], [10.124, 4.489, 24.461], [3.124, 2.046, 24.515], [6.624, 7.296, 24.513], [1.594, 9.186, 20.426], [1.375, 4.451, 22.504], [10.37, 6.901, 18.705], [7.592, 8.131, 16.75], [8.509, 5.095, 14.916], [4.353, 10.471, 18.733], [3.219, 5.558, 20.83], [8.372, 4.451, 22.506], [8.374, 3.196, 24.088], [1.967, 8.179, 18.435], [10.124, 2.048, 24.512], [3.123, 7.296, 24.511], [4.874, 1.725, 22.698], [10.124, 7.299, 24.512], [4.536, 7.163, 17.283], [10.396, 0.17, 16.421], [3.182, 0.358, 20.857], [8.372, 9.701, 22.5], [6.303, 10.38, 16.544], [8.405, 10.482, 15.017], [6.496, 5.515, 20.914], [3.357, 8.232, 20.571], [8.373, 6.976, 22.697], [9.991, 8.432, 17.401], [1.348, 5.591, 15.231], [5.178, 3.718, 17.045], [4.869, 5.145, 18.846], [4.592, 2.573, 18.635], [8.524, 4.042, 16.864], [6.623, 0.61, 22.988], [1.751, 5.706, 18.741], [3.113, 2.964, 20.648], [10.123, 9.739, 24.454], [1.375, 8.446, 24.084], [4.873, 9.698, 22.503], [1.375, 1.728, 22.697], [6.539, 6.96, 17.951], [1.618, 4.379, 20.314], [4.875, 4.449, 22.503], [6.624, 2.046, 24.514], [6.624, 9.737, 24.459], [4.874, 8.444, 24.087], [6.189, 3.945, 14.162], [8.373, 1.727, 22.697], [3.123, 0.61, 22.989], [3.545, 6.819, 19.072], [1.373, 6.976, 22.696], [4.992, 9.584, 20.41], [10.123, 5.861, 22.989], [4.875, 3.195, 24.086], [10.182, 5.384, 17.248], [8.528, 9.843, 16.745], [10.225, 5.241, 20.656], [10.04, 6.978, 14.875], [6.522, 1.58, 14.45], [8.221, 0.42, 18.304], [10.173, 3.03, 16.195], [4.539, 0.331, 16.827], [8.077, 1.482, 19.852], [0.744, 3.818, 12.905], [10.276, 1.581, 14.45], [2.78, 1.539, 19.168], [5.664, 7.948, 19.514], [9.597, 1.082, 20.692], [1.981, 4.98, 10.969], [6.848, 3.023, 20.494], [2.588, 1.048, 17.287], [8.701, 3.292, 18.908], [4.63, 1.985, 15.901], [1.552, 3.058, 18.694], [3.438, 4.588, 16.496], [1.971, 2.853, 14.884], [3.275, 6.871, 15.285], [1.406, 8.246, 15.5]]}, "structure_after_r2SCAN": {"cell_angstrom": [10.5, 10.5, 30.0], "elements": "O O Si O O O O O O Si Si Si Si O O Si O Si O O O Si Si O O Si O O Si O O O O Si O Si Si O O Si O O O O O O O O Si O O O Si O O O O Si Si Si Si O Si Si O O O O O Si O O Hf O O Hf O Hf Hf O O O Hf Hf O O Hf O Hf O Hf O O O Hf O Hf O O O O O Hf O O O O O O O O O O O O O O O O Hf O O Hf Hf O O O Hf O O Hf Hf O O O Hf O O Hf Hf O Hf Hf Hf O Nb O La La O O Nb Nb O La Nb O O O O O O O O O O La O", "tags": "110010010100100011101110111010101001111001101001011001010110000100111010212121212121211122222212111112212222111211112111111211222211222212212122111111111111111111111111", "positions_angstrom": [[3.005, 2.693, 12.273], [4.314, 8.719, 10.039], [0.344, 5.976, 6.412], [9.718, 9.804, 5.601], [4.986, 1.951, 10.477], [4.152, 6.838, 8.099], [7.251, 0.693, 5.485], [9.63, 4.722, 10.75], [0.529, 8.757, 7.719], [6.798, 9.965, 11.596], [0.458, 9.596, 9.091], [3.5, 6.407, 6.672], [3.394, 5.235, 11.458], [6.832, 5.11, 6.962], [0.654, 3.058, 8.144], [5.507, 4.121, 6.831], [6.901, 10.24, 9.983], [9.731, 9.058, 11.694], [7.829, 5.727, 9.31], [6.113, 8.684, 8.105], [2.67, 2.091, 9.578], [5.49, 3.38, 9.909], [8.007, 4.866, 10.683], [4.323, 5.068, 6.215], [0.576, 10.012, 12.197], [2.045, 9.641, 11.558], [4.216, 6.604, 11.519], [5.189, 3.599, 8.339], [1.099, 2.052, 9.279], [5.562, 2.706, 5.959], [7.554, 5.442, 12.119], [8.28, 10.356, 7.688], [6.077, 0.603, 12.399], [6.818, 10.139, 8.372], [4.544, 0.043, 5.569], [3.462, 1.808, 10.974], [2.269, 3.668, 13.37], [5.911, 8.592, 12.006], [9.72, 9.169, 10.047], [5.759, 1.071, 6.122], [3.595, 9.379, 7.719], [3.128, 5.031, 13.08], [7.043, 3.568, 10.357], [9.48, 6.137, 7.342], [3.416, 9.856, 15.654], [8.721, 3.647, 7.692], [3.735, 7.748, 5.71], [1.724, 9.163, 10.044], [0.486, 8.895, 6.085], [0.451, 2.573, 10.667], [9.937, 7.686, 12.447], [1.92, 6.02, 6.89], [4.563, 8.34, 8.523], [7.016, 3.02, 16.372], [1.916, 9.595, 5.64], [4.463, 4.368, 10.664], [0.292, 7.362, 5.516], [4.435, 8.176, 11.529], [7.526, 4.618, 13.562], [8.717, 0.44, 6.217], [3.476, 9.358, 6.091], [0.119, 4.393, 5.933], [10.071, 3.192, 6.928], [0.54, 4.128, 11.187], [9.642, 1.796, 6.215], [0.574, 0.648, 8.715], [3.048, 8.6, 12.368], [3.055, 0.37, 11.509], [8.313, 3.165, 13.373], [8.234, 5.179, 7.829], [8.337, 9.768, 12.117], [5.866, 0.78, 7.718], [6.559, 6.2, 22.62], [8.247, 6.677, 18.68], [4.81, 7.314, 22.329], [1.426, 9.937, 16.678], [6.558, 4.828, 24.092], [4.918, 4.293, 20.074], [1.312, 3.537, 23.72], [-0.015, 8.392, 20.022], [3.061, 4.828, 24.091], [6.579, 0.727, 20.38], [8.31, 8.787, 23.716], [1.306, 4.478, 16.377], [1.313, 10.042, 22.133], [6.655, 5.49, 16.78], [8.154, 5.066, 20.002], [1.247, 0.534, 18.814], [3.059, 6.2, 22.618], [3.06, 10.078, 24.092], [10.06, 0.954, 22.616], [10.06, 4.83, 24.093], [3.06, 2.387, 24.147], [6.56, 7.637, 24.145], [1.547, 9.534, 20.065], [1.312, 4.792, 22.136], [10.268, 7.232, 18.432], [7.544, 8.428, 16.36], [8.393, 5.396, 14.703], [4.295, 10.824, 18.398], [3.154, 5.899, 20.466], [8.308, 4.792, 22.137], [8.31, 3.536, 23.72], [1.923, 8.544, 18.108], [10.06, 2.389, 24.144], [3.059, 7.636, 24.143], [4.81, 2.065, 22.33], [10.06, 7.64, 24.144], [4.48, 7.505, 16.928], [10.31, 0.477, 16.106], [3.129, 0.704, 20.502], [8.308, 10.042, 22.132], [6.208, 10.68, 16.232], [8.31, 10.844, 14.725], [6.42, 5.854, 20.547], [3.319, 8.579, 20.221], [8.31, 7.316, 22.328], [9.908, 8.764, 17.113], [1.252, 5.879, 14.949], [5.112, 4.064, 16.671], [4.792, 5.488, 18.492], [4.5, 2.922, 18.278], [8.452, 4.342, 16.614], [6.56, 0.951, 22.62], [1.682, 6.059, 18.384], [3.035, 3.302, 20.308], [10.059, 10.08, 24.086], [1.311, 8.787, 23.716], [4.81, 10.038, 22.135], [1.312, 2.068, 22.329], [6.47, 7.297, 17.595], [1.554, 4.729, 19.953], [4.811, 4.79, 22.134], [6.561, 2.387, 24.146], [6.561, 10.078, 24.091], [4.811, 8.784, 23.718], [6.029, 4.294, 14.052], [8.31, 2.068, 22.328], [3.06, 0.951, 22.62], [3.486, 7.169, 18.717], [1.31, 7.317, 22.328], [4.948, 9.92, 20.049], [10.059, 6.202, 22.62], [4.811, 3.536, 23.718], [10.082, 5.721, 16.961], [8.435, 10.162, 16.438], [10.161, 5.617, 20.292], [9.91, 7.254, 14.758], [6.435, 1.871, 14.188], [8.159, 0.726, 17.999], [10.081, 3.362, 15.904], [4.434, 0.649, 16.482], [8.035, 1.815, 19.53], [0.723, 3.906, 12.787], [10.164, 1.898, 14.195], [2.733, 1.873, 18.841], [5.637, 8.313, 19.146], [9.563, 1.407, 20.36], [1.89, 5.0, 10.772], [6.771, 3.363, 20.115], [2.522, 1.369, 16.961], [8.682, 3.616, 18.624], [4.552, 2.302, 15.558], [1.488, 3.406, 18.357], [3.368, 4.934, 16.176], [1.928, 3.076, 14.794], [3.156, 7.188, 14.955], [1.315, 8.561, 15.21]]}, "run_times": ["melt and quench of 2 cells with the learned potential PET-MAD, 64 runs (168 atoms): 2,417 to 5,120 s each on 4 vCPUs (AMD EPYC, Intel Xeon).", "r²SCAN relaxation, 127 runs (168 atoms): 125 to 1,059 s each on 16 vCPUs (AMD EPYC, Intel Xeon).", "HSE06 single point, 4 runs (168 atoms): 414 to 1,059 s each on 16 vCPUs (AMD EPYC, Intel Xeon)."]}